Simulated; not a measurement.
{"material": "TiGe₂ on GaN(10-10)", "family": "contacts to nitride semiconductors", "design": {"semiconductor": "GaN", "face": "(10-10)", "contact": "TiGe2"}, "name": "TiGe₂ on GaN(10-10)", "semiconductor": "GaN", "semiconductor_face": "(10-10)", "contact": "TiGe2", "contact_structure": "C54", "contact_space_group": "Fddd", "spin": "none, so any magnetic order is left out", "terminating_element": null, "segregated_element": null, "method": "Periodic cells of alternating semiconductor and contact, each with two interfaces and its own orientation of the contact, which takes the strain. The learned potential PET-MAD chose each cell's endings and arrangement. Our DFT code then relaxed all but the semiconductor's middle in r²SCAN (PAW, 480 eV). A barrier joins r²SCAN's Fermi level to the bulk's HSE06 band edges through the electrostatic potential in that middle, with spin–orbit coupling in the valence edge. It and the interface energy are means of the cell's two interfaces. The interface energy is against the bulk semiconductor and the strained contact, whose strain energy is the learned potential's, at the chemical potentials given, which are in the middle of any range that is left free, and against the pure element for any added atoms. That with no reservoir has each cell at the potentials that favour it least, of those that the two crystals allow. A relaxation has settled once its forces are under 0.12 eV/Å and the next step promises under 0.03 eV, or once they are under 0.35 eV/Å and two steps have gained under 0.03 eV.", "check_against_measurements": {"summary": "This method failed its comparison with measurements on such contacts. Against published electron barriers of 13 contacts on GaN and AlN, it was 1.16 eV off (root mean square), though studies of n-type and p-type layers differ by more than that among themselves. Within one study, the difference between two contacts was 1.00 eV off, which is worse than the 0.42 eV of predicting none. AlGaN₂, BN, most compounds and interface energies are unchecked. That comparison came before the search was made to favour stoichiometric faces, and a rerun of most of its cases was still worse than predicting none. The calculated gaps of GaN and AlN are 3.15 and 5.61 eV, against a measured 3.43 (Liu et al., MRS Proceedings) and 6.02 (Physical Review B 82, 075208, 2010). So these values are this method's, and aren't known to be a real contact's.", "properties": {}}, "notes": ["every interface is clean and at 0 K; the search lets the outer 3 to 4 Å of each crystal mix, which for a reactive metal can take up most or all of the contact, as that may be only 11 Å thick", "the search is short and can miss the lowest arrangement, and the barriers have no image lowering or band bending", "the k-mesh is shifted to leave out the zone's centre, so states at a band's very edge aren't sampled; a negative barrier means that the Fermi level lies in the band, and its size is rough", "VASP supplied the band edges' small steps from the k-mesh to the true extrema, and the spin–orbit shift", "in choosing the cells, any more or less N than a stoichiometric face has was priced at whichever end of the semiconductor's range of chemical potentials favours it least"], "caution": "Some of these results are doubtful; see the notes after them.", "electron_barrier_eV": 0.33, "hole_barrier_eV": 2.83, "hse06_band_gap_eV": 3.15, "interface_energy_J_per_m2": -0.14, "interface_energy_with_no_reservoir_J_per_m2": 1.06, "values_are": "means over the cells", "cells_without_a_result": 0, "barrier_standard_error_eV": 0.28, "barrier_standard_error_is": "from the difference between a cell's two interfaces", "chemical_potentials_against_the_elements_eV": {"Ga": -0.65, "N": -0.65, "Ti": -0.6, "Ge": -0.3}, "cells": [{"contact_face": "(011)", "contact_strains_percent": [3.9, 3.1], "area_angstrom2": 33.1, "formula": "Ga29Ge16N32Ti13", "electron_barrier_eV": 0.33, "hole_barrier_eV": 2.83, "interface_energy_J_per_m2": -0.14, "rough_electron_barriers_at_the_semiconductors_upper_and_lower_faces_from_the_field_in_its_middle_eV": [0.6, 0.05], "k_mesh": [6, 4, 1], "largest_force_eV_per_angstrom": 0.035, "relaxation_settled": true, "thickest_mixed_layer_angstrom": 0.1, "contact_atoms": 29, "contact_atoms_over_3.6_angstrom_from_the_semiconductors": 18, "structure_from_the_learned_potential": {"lattice_angstrom": [[0.0, 5.194, 0.0], [-6.377, 0.0, 0.0], [-0.775, 2.357, 35.748]], "species": ["Ti", "Ti", "Ge", "Ge", "Ge", "Ge", "Ti", "Ti", "Ti", "Ti", "N", "N", "N", "N", "Ga", "Ga", "Ga", "N", "N", "Ga", "N", "N", "Ga", "Ga", "Ga", "N", "Ga", "N", "Ga", "N", "Ga", "N", "Ga", "N", "Ga", "N", "Ga", "N", "Ga", "N", "Ga", "N", "Ga", "N", "Ga", "N", "Ga", "N", "Ga", "N", "Ga", "N", "Ga", "N", "Ga", "N", "Ga", "Ga", "N", "N", "Ga", "N", "Ga", "N", "Ga", "Ga", "N", "N", "N", "N", "Ti", "Ga", "Ti", "Ti", "Ge", "Ge", "Ge", "Ge", "Ti", "Ti", "Ge", "Ge", "Ge", "Ge", "Ti", "Ti", "Ge", "Ge", "Ge", "Ge"], "cartesian_positions_angstrom": [[-3.948, 4.864, -14.816], [-0.756, 1.055, -14.809], [-1.818, 3.647, -13.69], [-5.001, 2.28, -13.685], [-6.041, 4.998, -12.695], [-2.866, 0.915, -12.696], [-0.658, 2.364, -11.931], [-3.824, 3.542, -11.908], [-1.635, 5.234, -10.366], [-4.83, 0.688, -10.356], [-1.68, 3.22, -10.291], [-4.851, 2.687, -10.288], [-6.333, 0.137, -9.248], [-3.13, 0.623, -9.209], [-6.334, 3.293, -9.238], [-3.129, 2.58, -9.179], [-3.184, 5.184, -7.359], [-3.199, 3.233, -7.393], [-0.009, 3.216, -7.337], [-6.375, 5.222, -7.28], [-4.764, 0.638, -6.442], [-1.605, 0.64, -6.439], [-4.782, 2.587, -6.432], [-1.604, 2.588, -6.428], [-4.778, -0.002, -4.575], [-4.782, 3.237, -4.62], [-1.597, -0.001, -4.574], [-1.598, 3.238, -4.618], [0.0, 2.599, -3.682], [0.0, 0.642, -3.682], [-3.188, 2.599, -3.682], [-3.188, 0.642, -3.682], [-3.188, 0.002, -1.841], [-3.188, 3.239, -1.841], [0.0, 0.002, -1.841], [0.0, 3.239, -1.841], [-4.783, 2.599, -0.92], [-4.783, 0.642, -0.92], [-1.594, 2.599, -0.92], [-1.594, 0.642, -0.92], [-1.594, 0.002, 0.92], [-1.594, 3.239, 0.92], [-4.783, 0.002, 0.92], [-4.783, 3.239, 0.92], [-3.188, 2.599, 1.841], [-3.188, 0.642, 1.841], [0.0, 2.599, 1.841], [0.0, 0.642, 1.841], [0.0, 0.002, 3.682], [0.0, 3.239, 3.682], [-3.188, 0.002, 3.682], [-3.188, 3.239, 3.682], [-1.592, 2.598, 4.582], [-1.594, 0.642, 4.609], [-4.783, 2.6, 4.584], [-4.784, 0.643, 4.613], [-1.593, 5.193, 6.428], [-4.786, 5.197, 6.434], [-1.59, 3.238, 6.438], [-4.784, 3.242, 6.442], [-3.182, 2.595, 7.32], [-3.185, 0.641, 7.366], [-0.002, 2.604, 7.342], [-0.007, 0.646, 7.379], [-3.176, 5.223, 9.183], [-0.016, 5.232, 9.2], [-3.174, 3.245, 9.18], [-0.004, 3.26, 9.212], [-4.78, 0.769, 10.09], [-1.616, 0.577, 10.184], [-4.757, 2.75, 10.157], [-1.587, 2.562, 10.286], [-1.536, 4.747, 11.938], [-4.656, 0.698, 12.102], [-3.814, 3.283, 12.611], [-0.412, 2.153, 12.734], [-2.567, 0.872, 13.833], [-5.881, 4.577, 13.86], [-1.623, 3.372, 14.807], [-4.749, 2.032, 14.859], [-0.482, 0.794, 15.9], [-3.663, 4.649, 15.868], [-2.657, 2.098, 16.818], [-5.852, 3.343, 16.797], [-1.501, 4.593, 17.85], [-4.692, 0.833, 17.837], [-3.569, 3.379, 19.01], [-0.382, 2.054, 19.012], [-5.799, 4.624, 19.669], [-2.616, 0.804, 19.667]]}, "structure_relaxed_in_r2scan": {"lattice_angstrom": [[0.0, 5.194, 0.0], [-6.377, 0.0, 0.0], [-0.333, 2.377, 35.683]], "species": ["Ti", "Ti", "Ge", "Ge", "Ge", "Ge", "Ti", "Ti", "Ti", "Ti", "N", "N", "N", "N", "Ga", "Ga", "Ga", "N", "N", "Ga", "N", "N", "Ga", "Ga", "Ga", "N", "Ga", "N", "Ga", "N", "Ga", "N", "Ga", "N", "Ga", "N", "Ga", "N", "Ga", "N", "Ga", "N", "Ga", "N", "Ga", "N", "Ga", "N", "Ga", "N", "Ga", "N", "Ga", "N", "Ga", "N", "Ga", "Ga", "N", "N", "Ga", "N", "Ga", "N", "Ga", "Ga", "N", "N", "N", "N", "Ti", "Ga", "Ti", "Ti", "Ge", "Ge", "Ge", "Ge", "Ti", "Ti", "Ge", "Ge", "Ge", "Ge", "Ti", "Ti", "Ge", "Ge", "Ge", "Ge"], "cartesian_positions_angstrom": [[-4.41, 4.847, -14.79], [-1.216, 1.076, -14.786], [-2.219, 3.709, -13.686], [-5.406, 2.201, -13.68], [-6.4, 4.965, -12.675], [-3.218, 0.946, -12.687], [-1.097, 2.337, -11.971], [-4.266, 3.563, -11.963], [-1.582, 5.178, -10.382], [-4.778, 0.74, -10.376], [-1.568, 3.136, -10.178], [-4.726, 2.765, -10.167], [-6.316, 0.162, -9.256], [-3.113, 0.59, -9.218], [-6.27, 3.292, -9.23], [-3.07, 2.564, -9.16], [-3.163, 5.183, -7.385], [-3.161, 3.234, -7.354], [0.028, 3.244, -7.305], [-6.354, 5.236, -7.31], [-4.743, 0.646, -6.44], [-1.585, 0.648, -6.438], [-4.753, 2.596, -6.435], [-1.57, 2.597, -6.431], [-4.777, -0.0, -4.595], [-4.778, 3.239, -4.6], [-1.594, 0.0, -4.594], [-1.593, 3.24, -4.598], [0.0, 2.599, -3.682], [0.0, 0.642, -3.682], [-3.188, 2.599, -3.682], [-3.188, 0.642, -3.682], [-3.188, 0.002, -1.841], [-3.188, 3.239, -1.841], [0.0, 0.002, -1.841], [0.0, 3.239, -1.841], [-4.783, 2.599, -0.92], [-4.783, 0.642, -0.92], [-1.594, 2.599, -0.92], [-1.594, 0.642, -0.92], [-1.594, 0.002, 0.92], [-1.594, 3.239, 0.92], [-4.783, 0.002, 0.92], [-4.783, 3.239, 0.92], [-3.188, 2.599, 1.841], [-3.188, 0.642, 1.841], [0.0, 2.599, 1.841], [0.0, 0.642, 1.841], [0.0, 0.002, 3.682], [0.0, 3.239, 3.682], [-3.188, 0.002, 3.682], [-3.188, 3.239, 3.682], [-1.593, 2.596, 4.597], [-1.594, 0.64, 4.597], [-4.784, 2.597, 4.598], [-4.784, 0.641, 4.601], [-1.595, 5.189, 6.438], [-4.788, 5.193, 6.444], [-1.593, 3.234, 6.432], [-4.788, 3.238, 6.432], [-3.189, 2.589, 7.341], [-3.186, 0.638, 7.349], [-0.004, 2.597, 7.363], [-0.01, 0.642, 7.361], [-3.178, 5.217, 9.198], [-0.01, 5.232, 9.215], [-3.187, 3.242, 9.165], [-0.015, 3.252, 9.199], [-4.775, 0.79, 10.044], [-1.61, 0.587, 10.163], [-4.767, 2.777, 10.179], [-1.602, 2.574, 10.317], [-1.522, 4.765, 11.942], [-4.65, 0.742, 12.067], [-3.667, 3.328, 12.637], [-0.334, 2.178, 12.732], [-2.544, 0.873, 13.838], [-5.824, 4.592, 13.834], [-1.605, 3.388, 14.754], [-4.726, 2.048, 14.842], [-0.469, 0.831, 15.843], [-3.645, 4.66, 15.818], [-2.646, 2.112, 16.783], [-5.858, 3.389, 16.758], [-1.535, 4.629, 17.785], [-4.719, 0.851, 17.774], [-3.625, 3.426, 18.968], [-0.433, 2.069, 18.965], [-5.892, 4.714, 19.613], [-2.698, 0.797, 19.61]]}}], "notes_on_the_results": {"notes": ["in cell 1 the two interfaces together hold much more N than the semiconductor's formula gives, as the search could add and remove atoms; a real contact with less N to draw on could have another barrier", "at electron barriers under 0.29 eV the Fermi level is inside r²SCAN's own conduction band, whose electrons may hold the barrier up", "a negative interface energy may mean that the two crystals gain by reacting, or may come from where a free chemical potential was put in its range. The barrier is that of the arrangements found, and another search could give a different one", "the search could add or remove atoms at the chemical potentials given, as if from a reservoir, and the interface energy includes what that gained; had the two crystals been their only source, with pure elements left over, the same cells would give 1.06 J/m², or less if those elements reacted in turn"]}, "run_times": ["structure search with the learned potential PET-MAD (90 atoms): 501 s on 16 vCPUs (AMD EPYC).", "r²SCAN relaxation in our DFT code (90 atoms): 173 s on 16 vCPUs (Intel Xeon).", "r²SCAN single point in our DFT code (90 atoms): 448 s on 16 vCPUs (Intel Xeon)."]}